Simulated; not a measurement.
{"fragment": "SiF2", "formula": "SiF2", "face": "IrSi(011)", "about": "Part of a network of reactions for the thermal atomic layer deposition of IrSi on itself. The slab was cut from the crystal at rev-vdW-DF2's lattice (a = 5.556, b = 3.295, c = 6.265 Å), and is 7.4 Å thick, with its lowest 50% of atoms held and Si outermost. In rev-vdW-DF2 it had the lowest surface energy, by only 1 to 3%, of 38 endings of 9 low-index faces that aren't polar, each in its smallest cell, at chemical potentials midway between those of the film's equilibria with its two neighbouring solids. In rev-vdW-DF2's tests of this slab with Cl, CO and an adatom, a finer k-mesh than the energies' moved an energy of adsorption by up to 0.03 eV (1.6%), and more held layers by 0.07 eV (4.1%), where the percentages are of those energies' mean size.", "method": "Plane-wave PAW DFT. rev-vdW-DF2 made the structures and vibrations, from starts that learned potentials proposed, and r²SCAN+rVV10, optB88-vdW and RPBE are single points on those structures. optB88-vdW is close kin to rev-vdW-DF2, so their agreement shows little, and RPBE has no dispersion, so it binds large fragments too weakly. A star marks what is adsorbed. Each fragment is alone in its cell on a clean face, where a film that grows is crowded and rough. Energies are electronic, with no zero-point energy unless they say so. The slab is Ir48Si48, with its lowest 48 atoms held, in a cell of 1.57 nm² by 22.5 Å, with a dipole correction. Its k-mesh is 2×2 shifted for structures and 2×2 shifted for energies, which are extrapolated from a Gaussian smearing of 0.2 eV. Each energy had a search for lower electronic states. rev-vdW-DF2's also tested for a magnet, and the other methods have spin only where it found one. Free molecules and solids were relaxed in rev-vdW-DF2 too, in cells and meshes of their own, and each method has one cutoff for them and the slab. Atoms count as bonded within 1.22 times the sum of their covalent radii plus 0.1 Å, and hollows of different stacking aren't told apart. Wavenumbers are with the slab held still, so by the reduced mass the stretch of a bond to one of its atoms is too low, by up to about half where that atom is much the lighter.", "search": "The learned potential PET-MAD relaxed 112 starts, which were made by docking it at random sites. It then tried 64 changes to the lowest. Another learned potential relaxed 144 more starts. DFT relaxed 2 of the proposed structures.", "known_errors": ["Against 9 binding energies of H, O and small molecules on Ru, Rh and Ir, derived from measurements, the mean absolute error was 0.33 eV (29% of the mean size) in rev-vdW-DF2, 0.49 (43%) in r²SCAN+rVV10, 0.33 (29%) in optB88-vdW and 0.29 (25%) in RPBE. In rev-vdW-DF2, all of them were too strong. RPBE's error is mostly that of NH₃ and two alkanes, which it binds too weakly or not at all. In rev-vdW-DF2, 7 differences between them of over 0.2 eV (0.61 on average) were 25% off, and 100% had the right sign. So rev-vdW-DF2 missed our pass mark (0.2 eV and 25%, with differences under 50% off and 85% right in sign). Trends between faces are barely tested. No measured case had a halogen, a precursor or a large ligand, or was on Mo or a compound.", "A random 75 early fragments were searched again, about three times as hard and from another seed. In rev-vdW-DF2 that found a state over 0.1 eV lower (3% of a mean formation energy) in 6 of them, by at most 0.8 eV. The larger ones among them had had about 50 to 65 starts on PET-MAD, where later ones have 112."], "first_starts_that_became_something_else_on_PET-MAD": {"SiF* + F*": 6, "2 F* + Si*": 6}, "adsorption_energy_eV": {"reaction": "SiF2(g) → SiF2*", "rev-vdW-DF2": -2.83, "r²SCAN+rVV10": -3.43, "optB88-vdW": -2.75, "RPBE": -2.31, "range": "1.12 eV, 40% of their mean size (0.68 eV without RPBE)", "signs": "agree"}, "formation_energy_eV": {"reaction": "2 HF(g) + SiH4(g) → SiF2* + 3 H2(g)", "rev-vdW-DF2": -3.92, "r²SCAN+rVV10": -4.29, "optB88-vdW": -3.94, "RPBE": -3.2, "range": "1.09 eV, 28% of their mean size (0.37 eV without RPBE)", "signs": "agree"}, "desorption": {"about": "Whole, by detailed balance with an ideal gas, assuming that every collision sticks with no barrier, on 15 sites a nm². It may react sooner. The adsorbate's atoms vibrate harmonically on a rigid slab, with imaginary modes and those under 50 cm⁻¹ raised to that, which understates the entropy of what is loosely bound.", "°C": [200, 300, 400], "rev-vdW-DF2_zero_point_change_on_adsorbing_eV": 0.07, "free_energy_of_adsorption_at_10_Pa_eV": {"rev-vdW-DF2": [-1.5, -1.24, -0.98], "r²SCAN+rVV10": [-2.11, -1.85, -1.59], "optB88-vdW": [-1.42, -1.16, -0.9], "RPBE": [-0.98, -0.72, -0.46]}, "log10_rate_constant_per_s": {"rev-vdW-DF2": [-12.0, -7.0, -3.4], "r²SCAN+rVV10": [-18.4, -12.3, -8.0], "optB88-vdW": [-11.1, -6.3, -2.8], "RPBE": [-6.5, -2.4, 0.4], "range": [11.9, 9.9, 8.4], "range_without_RPBE": [7.3, 6.0, 5.2]}}, "in_rev-vdW-DF2": {"bonded": "Si to 2 Ir", "bonds_to_the_slab_Å": {"Si2–Ir(s)": [2.32, 2.35]}, "own_bonds_Å": {"F1–Si2": 1.61, "Si2–F3": 1.61}, "bader_charge_e": 0.67, "bader_charges_e": {"F1": -0.86, "Si2": 2.39, "F3": -0.86}, "work_function_eV": {"clean": 4.95, "with_it": 5.17}, "d_band_centre_of_the_bonded_atoms_when_clean_eV": -2.11, "largest_move_of_a_slab_atom_Å": 0.25, "wavenumbers_cm-1": "50 105 125 189 217 306 389 825 850", "poses_and_their_eV_above_it_on_the_structures_mesh": [["Si to 2 Ir", 0.0], ["Si to 2 Ir and 1 Si", 0.48]], "structure_Å": "F1 0.00 0.00 2.40; Si2 0.41 1.15 1.36; F3 0.93 2.32 2.34; Ir(s) 1.59 0.66 -0.58; Ir(s) -1.03 1.69 -0.41"}, "run_times": ["a search for a fragment's poses with the learned potential PET-MAD (99 atoms): 552 s on 16 vCPUs (Intel Xeon).", "relaxations with a learned potential, and not DFT (99 atoms): 17 s on one shared H100.", "rev-vdW-DF2 relaxation of a slab, 3 runs (96 to 99 atoms): 55 to 112 s each on 16 vCPUs (AMD EPYC, Intel Xeon).", "rev-vdW-DF2 single point on a slab, with a search for lower electronic states, 3 runs (96 to 99 atoms): 24 to 241 s each on 16 vCPUs (AMD EPYC).", "r²SCAN+rVV10 single point on a slab, with a search for lower electronic states, 2 runs (96 to 99 atoms): 126 to 180 s each on 16 vCPUs (AMD EPYC).", "optB88-vdW single point on a slab, with a search for lower electronic states, 2 runs (96 to 99 atoms): 24 to 34 s each on 16 vCPUs (AMD EPYC).", "RPBE single point on a slab, with a search for lower electronic states, 2 runs (96 to 99 atoms): 22 to 25 s each on 16 vCPUs (AMD EPYC).", "rev-vdW-DF2 force constants of an adsorbate by finite differences in the DFT code (99 atoms): 242 s on 16 vCPUs (AMD EPYC)."]}